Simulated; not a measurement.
{"formula": "Mg8Ag", "space_group": "I4/mmm", "property": "optical response and colour of a metal", "method": {"name": "r²SCAN", "program": "dft", "known_error": "In our tests on 21 metals, its reflectance near 633 nm missed the measured one by 4 percentage points in the median, but by 19 to 28 in copper, TiN and AuAl₂, and in an earlier test by 38 in VN."}, "notes": ["The spectrum is that of independent particles, without local fields or spin–orbit coupling. The free electrons' damping isn't calculated, but taken as 0.1 eV. The transitions between bands are smeared by 0.1 eV, and their lifetimes, which would smooth peaks and dips, are left out.", "A reflectance is a flat surface's at normal incidence, and the colour is that of its mirror reflection in daylight. They and ε are means over polarisations. The film is free-standing and has that mean ε, and the sunlight is AM1.5G. The sphere is far smaller than the wavelength, and a value for a range is a mean over photon energy.", "The lowest plasmon is taken as the first energy at which ε₁ rises through zero with an ε₂ under 2, or under 5 if that zero is sharp. The strongest peak of energy loss can lie far higher. Over 8 eV ε₁ often grazes zero, so the plasmon can be many eV wide, and another zero could have counted. Its energy hasn't been tested against measurement."], "caution": "The crystal's structure or ground state is in some doubt; see the notes after the results.", "structure": {"cell": {"a": 9.779, "c": 4.021}, "sites": [["Mg", "8h", 0.3403, 0.3403, 0], ["Mg", "8i", 0.3312, 0, 0], ["Ag", "2a", 0, 0, 0]], "relaxed_in": "r²SCAN", "starting_structure": "a calculated one from the Alexandria database"}, "values": {"unscreened_plasma_energy_of_free_electrons_eV": 7.25, "least_unscreened_plasma_energy_over_polarisations_eV": 6.95, "polarisation_of_plasmon_and_onset": "along c", "lowest_plasmon_eV": 10.45, "interband_onset_eV": null, "reflectance_percent": {"450 nm": 90, "550 nm": 90, "633 nm": 89, "650 nm": 89}, "permittivity_at_633_nm": {"ε1": -32, "ε2": 11}, "interband_ε2": {"0.5 eV": 48, "0.75 eV": 67, "1 eV": 62, "1.25 eV": 41, "1.5 eV": 33, "2 eV": 10, "3 eV": 2.5, "5 eV": 0.53}, "plasmonic_quality_−ε1/ε2_at_633_nm": 2.8, "colour_CIELAB": {"L*": 96, "a*": 0, "b*": 0, "C*": 0}, "sunlight_absorbed_by_an_opaque_piece_percent": 12, "daylight_through_a_10_nm_film_percent": 23, "width_of_hyperbolic_range_eV": 0.0, "absorption_of_a_small_sphere_in_water_um2_per_um3": {"400 to 700 nm": 5.0, "700 to 1350 nm": 1.4}, "mean_interband_ε2_from_800_to_2500_nm": 51}, "ground_state": {"method": "r²SCAN", "program": "dft", "energy_above_hull_meV_per_atom": 45, "magnetic_order": "none"}, "notes_on_the_results": {"notes": ["The free electrons' plasma energy is 7.25 eV (7.0 across c and 7.8 along c). The plasmon is given for light polarised along c, where the crystal conducts best. With the transitions between bands, the lowest plasmon lies at 10.45 eV, where that polarisation's ε₁ rises through zero and ε₂, with the free electrons' part, is 0.28.", "Up to 8 eV, the mean ε₂ of the transitions between bands has local peaks of 78 at 0.9 eV and 0.65 at 5.5 eV. For light polarised along c, the ε₂ of the transitions between bands is already over 1 at 0.3 eV, the lowest energy that is looked at, so no onset is given. But it falls under 1 higher up. Counting only energies below 5 eV, it stays there longest from 3.62 eV, and that stretch lasts up to 19 eV, as far as is looked. A clear window, in which it stays under 1 just above the plasmon, is looked for only where the plasmon lies under 5 eV.", "At 633 nm, depending on the polarisation, it reflects 88% across c and 92% along c, a contrast of 3 points by the unrounded values.", "The absorption of a small sphere of it in water has no strong, clear peak between 0.5 and 5 eV, but rises to 936 μm² per μm³ by 5 eV. The sphere's plasmon needs ε₁ near −3.5 and a small ε₂.", "The remaining notes are on the crystal's structure and ground state.", "The crystal's relaxation moved far from the starting structure."]}, "run_times": {"this_property": ["r²SCAN single point with independent-particle optics (9 atoms, 375 k-points, 107 bands, k·p interpolation between the k-points): 62 s on 4 vCPUs (AMD EPYC)."]}}